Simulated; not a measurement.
{"material": "amorphous SiO₂/largely crystalline HfO₂ with an oxide layer of 75% Ga and 25% Sm", "family": "dipole layers between amorphous silica and largely crystalline hafnia", "design": {"dopant": "Ga", "codopant": "Sm", "share": 25}, "added_cations_1e14_per_cm2": {"Ga": 5.44, "Sm": 1.81}, "method": "Learned potentials made this structure. NEP89 quenched the two films, and PET-MAD relaxed them, and then, with every mass set to 25 u, melted the middle of the stack at 5000 K, held it at 3200 K for 4.5 ps, cooled it to 1400 K in 9 ps and then to 100 K, and relaxed it. r²SCAN in our DFT code at 500 eV (PAW, Γ point, dipole correction) then relaxed it for up to 12 steps, towards 0.12 eV/Å. Atoms tagged 0 stayed where the potentials put them, and those tagged 2 moved as one body. The undoped stacks' and crystalline oxides' values were calculated beforehand in our DFT code, with the same PAW files. A threshold shift is the vacuum step of a blank, which is the same stack with a layer of HfO₂, less this stack's. The learned potential is poor for open 4f shells, so it melted Y in place of Sm, and only the DFT relaxation tells the two apart. There Sm is trivalent, with its 4f electrons held in the core, so their levels are left out of the gap.", "check_against_measurements": "This method missed its check: for six elements, differences between mean shifts were 0.32 V off, where 0.25 was allowed and predicting no change gives 0.44. That supports a large change's direction, and not its size. The other quantities are unchecked. No measured shift was compared for Ga. No measured shift was compared for Sm.", "limits": "There is no silicon channel, gate metal or fixed charge, and the layer was put at the interface by hand. The potentials have no explicit long-range electrostatics. PET-MAD's energies favour large dipoles more than r²SCAN's do, so it probably exaggerates differences between layers. The slab's free faces can set its gap. The melt's height is fixed by an assumed volume for each oxide, which the added thickness mostly repeats.", "note": "This is one small glass. Its step scatters from glass to glass by 0.6 to 1.2 V, depending on the layer, so only the mean of many is a prediction. A state's shares are as our DFT code divides it among the atoms, and another division would give other shares.", "caution": "Some of these results are doubtful; see the notes after them.", "zero_of_the_shifts": "The blank only adds HfO₂ to HfO₂, which should shift nothing, yet its vacuum step lies 0.26 ± 0.05 V from that of the stack with no layer, for an unknown cause. So the zero of these shifts is unsure by about that much, and those from the blank were mostly more negative than the measured ones. This layer's mean shift is negative from the blank and positive from the stack with no layer, so the calculation doesn't show which way it moves a threshold.", "threshold_shift_of_all_cells_V": {"mean": -0.118, "standard_error": 0.086, "cells": 127, "mean_from_the_stack_with_no_layer": 0.145}, "r2SCAN": {"vacuum_step_hafnia_less_silica_eV": -1.494, "slab_gap_eV": 3.688, "highest_filled_state_shares": {"O": 0.95, "Si": 0.02, "Hf": 0.0, "Ga": 0.02, "Sm": 0.02}, "lowest_empty_state_shares": {"O": 0.55, "Si": 0.01, "Hf": 0.31, "Ga": 0.13, "Sm": 0.0}, "threshold_shift_V": 0.528, "largest_force_left_eV_per_angstrom": 0.103, "dopants": {"Ga": {"effective_coordination_number": 3.8, "oxygen_bond_angstrom": 1.848, "share_of_its_oxygens_on_Si": 0.43, "share_of_its_oxygens_on_Hf": 0.65}, "Sm": {"effective_coordination_number": 4.46, "oxygen_bond_angstrom": 2.296, "share_of_its_oxygens_on_Si": 0.5, "share_of_its_oxygens_on_Hf": 0.5}}, "Si_O_Si_bridges": 40, "oxygens_on_one_Si": 16, "O_O_bonds": 0}, "HSE06_on_that_structure": {"vacuum_step_hafnia_less_silica_eV": -1.642, "slab_gap_eV": 4.715}, "structure_from_the_learned_potentials": {"cell_angstrom": [10.5, 10.5, 29.0], "elements": "O Si Si Si O O O Si O O O O O O O Si O O Si Si O O Si O O Si O O Si O Si O Si O Si O O O Si O O O O O Si Si O O O Si O O O O Si O O Si O O O O O Si O Si O Si Si Si O O O O Hf O O O Hf Hf O Hf O Hf Hf O O Hf O O O O Hf O O O O Hf Hf O O O Hf O O Hf O O O O Hf O Hf Hf O O Hf Hf Hf O O O O O O O O O Hf O O Hf Hf Hf Hf O O O O Hf O O O O Ga O Sm Ga O Ga O O Sm Ga O Ga O Ga O O O O O O", "tags": "00010101100101010011101101110001011110000001000010010101011110101100010112121211111222221212111212222222112122211212121121221211112122121122211111111111111111111111", "positions_angstrom": [[7.743, 0.365, 5.761], [9.655, 6.299, 8.38], [7.18, 1.645, 6.636], [8.184, 6.476, 11.086], [1.966, 5.513, 5.963], [2.539, 4.089, 9.786], [10.245, 7.582, 7.595], [2.463, 8.324, 10.194], [1.271, 8.771, 11.196], [6.762, 8.245, 5.567], [7.498, 1.3, 8.214], [10.128, 2.896, 10.171], [8.402, 5.485, 7.729], [7.891, 1.144, 12.636], [0.429, 5.288, 8.301], [0.181, 9.723, 11.908], [3.124, 0.401, 6.988], [3.268, 7.054, 7.725], [0.38, 6.313, 15.646], [1.978, 5.205, 10.859], [6.767, 7.251, 10.801], [9.973, 4.476, 6.01], [5.135, 7.105, 11.037], [8.603, 6.718, 12.628], [5.882, 6.712, 7.554], [9.732, 3.996, 11.29], [9.074, 9.258, 12.015], [7.294, 10.284, 10.329], [1.796, 0.036, 7.857], [5.55, 1.588, 6.437], [4.544, 6.226, 8.312], [2.187, 6.697, 10.217], [3.195, 3.532, 8.404], [9.174, 6.841, 9.839], [4.501, 1.518, 14.676], [3.169, 2.116, 13.918], [9.438, 3.33, 12.722], [1.057, 1.199, 8.752], [6.973, 10.341, 8.763], [4.412, 6.795, 5.427], [4.245, 4.676, 7.93], [9.366, 8.758, 5.575], [4.045, 2.17, 8.513], [4.991, 6.295, 12.418], [7.913, 9.271, 6.156], [8.308, 4.665, 6.332], [7.144, 5.593, 5.528], [2.264, 9.379, 8.903], [2.691, 4.699, 12.233], [2.872, 6.86, 6.148], [5.365, 10.351, 8.405], [4.758, 6.083, 9.869], [7.734, 9.245, 7.804], [4.059, 8.358, 10.756], [6.051, 6.814, 5.942], [1.988, 1.925, 11.246], [7.751, 3.126, 6.306], [7.737, 10.192, 11.883], [9.219, 6.636, 15.578], [5.012, 2.901, 11.645], [0.859, 6.387, 17.248], [1.903, 3.441, 7.392], [8.228, 4.766, 11.018], [0.908, 4.65, 6.869], [0.377, 5.118, 11.203], [5.525, 9.097, 13.851], [0.64, 10.018, 6.886], [0.274, 8.526, 6.395], [4.538, 0.976, 7.555], [0.737, 1.683, 10.274], [1.712, 7.989, 5.757], [6.479, 9.389, 12.589], [1.099, 4.2, 19.888], [2.172, 5.919, 21.752], [6.508, 3.656, 15.774], [10.145, 2.424, 21.545], [9.244, 3.039, 18.798], [2.173, 9.42, 21.754], [5.26, 2.468, 19.356], [0.17, 9.873, 15.281], [4.26, 1.61, 16.274], [7.03, 9.52, 19.048], [2.479, 9.427, 18.83], [3.638, 9.418, 23.152], [6.303, 0.675, 22.05], [7.418, 2.426, 21.752], [4.89, 5.924, 21.568], [6.303, 7.673, 22.05], [6.38, 4.105, 19.99], [4.933, 0.672, 23.524], [6.5, 2.864, 17.739], [7.748, 4.175, 23.569], [0.407, 9.562, 19.113], [3.859, 3.871, 18.77], [1.884, 4.019, 17.266], [7.415, 9.425, 21.755], [3.603, 1.355, 19.094], [3.638, 2.418, 23.152], [8.895, 2.423, 23.133], [10.187, 7.674, 23.499], [7.747, 0.676, 23.568], [10.144, 5.923, 21.545], [3.637, 5.918, 23.15], [4.89, 9.424, 21.569], [0.777, 7.694, 19.884], [2.1, 2.705, 18.824], [2.49, 7.668, 23.568], [3.568, 6.73, 18.739], [2.49, 4.168, 23.568], [4.934, 7.67, 23.525], [1.058, 0.669, 22.033], [6.157, 7.956, 19.918], [5.044, 6.219, 14.377], [1.058, 4.168, 22.03], [5.022, 9.546, 18.159], [2.49, 0.668, 23.573], [0.381, 5.923, 19.147], [8.895, 5.922, 23.132], [3.387, 5.341, 17.314], [5.737, 2.46, 14.298], [10.188, 4.17, 23.501], [0.038, 9.421, 17.273], [10.186, 0.673, 23.5], [4.934, 4.172, 23.526], [8.895, 9.277, 14.766], [4.891, 2.425, 21.569], [6.306, 0.782, 19.895], [7.732, 8.478, 17.572], [3.299, 0.171, 17.361], [8.977, 5.963, 18.66], [2.173, 2.417, 21.754], [4.124, 8.404, 19.529], [1.058, 7.67, 22.03], [8.894, 9.423, 23.132], [7.746, 4.257, 18.628], [7.417, 5.924, 21.753], [4.608, 4.635, 15.859], [7.144, 5.321, 16.983], [7.748, 7.673, 23.567], [6.303, 4.174, 22.051], [10.143, 9.423, 21.545], [8.156, 2.873, 15.154], [0.842, 0.99, 19.832], [6.405, 7.846, 14.608], [9.082, 1.959, 13.902], [10.387, 0.504, 10.98], [6.767, 3.383, 12.506], [2.726, 8.212, 14.969], [0.778, 9.942, 13.362], [9.531, 1.646, 19.855], [1.715, 1.479, 17.258], [2.41, 9.798, 15.77], [1.532, 2.898, 15.375], [8.36, 7.706, 14.101], [5.053, 10.488, 14.479], [3.272, 2.932, 12.048], [0.79, 4.922, 15.005], [8.197, 6.843, 17.124], [0.953, 7.675, 14.899], [10.461, 1.4, 14.959], [8.901, 10.478, 19.372], [6.578, 4.977, 14.165], [3.563, 6.82, 15.802], [4.119, 8.263, 13.735]]}, "structure_after_r2SCAN": {"cell_angstrom": [10.5, 10.5, 29.0], "elements": "O Si Si Si O O O Si O O O O O O O Si O O Si Si O O Si O O Si O O Si O Si O Si O Si O O O Si O O O O O Si Si O O O Si O O O O Si O O Si O O O O O Si O Si O Si Si Si O O O O Hf O O O Hf Hf O Hf O Hf Hf O O Hf O O O O Hf O O O O Hf Hf O O O Hf O O Hf O O O O Hf O Hf Hf O O Hf Hf Hf O O O O O O O O O Hf O O Hf Hf Hf Hf O O O O Hf O O O O Ga O Sm Ga O Ga O O Sm Ga O Ga O Ga O O O O O O", "tags": "00010101100101010011101101110001011110000001000010010101011110101100010112121211111222221212111212222222112122211212121121221211112122121122211111111111111111111111", "positions_angstrom": [[7.743, 0.365, 5.761], [9.655, 6.299, 8.38], [7.18, 1.645, 6.636], [8.188, 6.551, 11.073], [1.966, 5.513, 5.963], [2.552, 4.111, 9.786], [10.245, 7.582, 7.595], [2.445, 8.362, 10.208], [1.248, 8.817, 11.206], [6.762, 8.245, 5.567], [7.498, 1.3, 8.214], [10.07, 2.935, 10.136], [8.402, 5.485, 7.729], [7.86, 1.264, 12.572], [0.429, 5.288, 8.301], [0.15, 9.787, 11.891], [3.124, 0.401, 6.988], [3.268, 7.054, 7.725], [0.273, 6.567, 15.632], [1.989, 5.229, 10.86], [6.749, 7.302, 10.827], [9.973, 4.476, 6.01], [5.108, 7.182, 11.013], [8.599, 6.798, 12.614], [5.882, 6.712, 7.554], [9.738, 4.052, 11.265], [9.04, 9.317, 12.039], [7.299, 10.294, 10.318], [1.796, 0.036, 7.857], [5.55, 1.588, 6.437], [4.544, 6.226, 8.312], [2.2, 6.731, 10.248], [3.195, 3.532, 8.404], [9.167, 6.9, 9.817], [4.427, 1.661, 14.611], [3.111, 2.109, 13.76], [9.523, 3.413, 12.716], [1.057, 1.199, 8.752], [6.973, 10.341, 8.763], [4.412, 6.795, 5.427], [4.245, 4.676, 7.93], [9.366, 8.758, 5.575], [4.045, 2.17, 8.513], [4.867, 6.412, 12.396], [7.913, 9.271, 6.156], [8.308, 4.665, 6.332], [7.144, 5.593, 5.528], [2.264, 9.379, 8.903], [2.662, 4.682, 12.24], [2.872, 6.86, 6.148], [5.365, 10.351, 8.405], [4.771, 6.119, 9.868], [7.734, 9.245, 7.804], [4.049, 8.429, 10.716], [6.051, 6.814, 5.942], [1.89, 1.941, 11.217], [7.751, 3.126, 6.306], [7.725, 10.289, 11.873], [9.118, 6.879, 15.559], [4.939, 2.875, 11.474], [0.744, 6.584, 17.239], [1.903, 3.441, 7.392], [8.25, 4.847, 10.989], [0.908, 4.65, 6.869], [0.383, 5.163, 11.153], [5.506, 9.28, 13.855], [0.64, 10.018, 6.886], [0.274, 8.526, 6.395], [4.538, 0.976, 7.555], [0.659, 1.705, 10.237], [1.712, 7.989, 5.757], [6.442, 9.541, 12.578], [0.96, 4.614, 19.792], [2.031, 6.356, 21.668], [6.373, 3.891, 15.688], [10.004, 2.86, 21.461], [9.099, 3.503, 18.761], [2.032, 9.856, 21.671], [5.094, 2.869, 19.298], [0.062, 10.069, 15.246], [4.101, 1.892, 16.178], [6.872, 9.943, 18.914], [2.343, 9.791, 18.803], [3.498, 9.855, 23.068], [6.162, 1.112, 21.966], [7.277, 2.863, 21.669], [4.75, 6.361, 21.484], [6.162, 8.11, 21.966], [6.224, 4.528, 19.908], [4.793, 1.109, 23.441], [6.348, 3.215, 17.687], [7.608, 4.612, 23.485], [0.277, 9.95, 19.044], [3.685, 4.264, 18.745], [1.811, 4.25, 17.115], [7.275, 9.861, 21.671], [3.463, 1.743, 18.998], [3.498, 2.854, 23.068], [8.754, 2.86, 23.049], [10.047, 8.11, 23.416], [7.606, 1.113, 23.484], [10.003, 6.359, 21.461], [3.496, 6.355, 23.066], [4.749, 9.86, 21.485], [0.605, 8.092, 19.81], [1.937, 3.065, 18.732], [2.35, 8.104, 23.484], [3.513, 7.123, 18.586], [2.35, 4.605, 23.484], [4.793, 8.106, 23.441], [0.918, 1.105, 21.949], [6.045, 8.392, 19.84], [4.941, 6.429, 14.351], [0.918, 4.605, 21.946], [4.88, 9.936, 18.077], [2.349, 1.104, 23.489], [0.126, 6.31, 19.147], [8.754, 6.359, 23.048], [3.229, 5.656, 17.233], [5.593, 2.683, 14.227], [10.048, 4.607, 23.417], [-0.095, 9.632, 17.233], [10.045, 1.11, 23.417], [4.793, 4.608, 23.442], [8.799, 9.467, 14.699], [4.75, 2.862, 21.485], [6.166, 1.197, 19.824], [7.55, 8.849, 17.469], [3.129, 0.497, 17.308], [8.74, 6.394, 18.603], [2.032, 2.854, 21.67], [4.009, 8.758, 19.442], [0.917, 8.106, 21.946], [8.753, 9.859, 23.049], [7.56, 4.657, 18.528], [7.276, 6.36, 21.669], [4.457, 4.875, 15.799], [6.966, 5.66, 16.852], [7.608, 8.11, 23.483], [6.162, 4.611, 21.967], [10.003, 9.86, 21.461], [8.004, 3.043, 15.081], [0.696, 1.41, 19.765], [6.36, 8.014, 14.591], [8.963, 2.1, 13.877], [10.303, 0.514, 10.91], [6.67, 3.532, 12.382], [2.634, 8.493, 14.868], [0.75, 10.076, 13.332], [9.387, 2.062, 19.761], [1.53, 1.735, 17.222], [2.313, 10.058, 15.711], [1.46, 3.138, 15.179], [8.317, 7.878, 14.017], [5.1, 10.664, 14.554], [3.225, 2.912, 11.947], [0.693, 5.224, 14.914], [7.994, 7.208, 17.011], [0.857, 7.93, 14.913], [10.338, 1.556, 14.934], [8.77, 10.903, 19.234], [6.47, 5.187, 14.113], [3.441, 7.089, 15.712], [4.079, 8.504, 13.68]]}, "notes_on_the_results": {"known_limit": "Where our DFT code holds a lanthanide's 4f shell in the core, it uses pslibrary's PAW files with an added f projector. That projector was set by agreement with VASP, so a repeat in VASP isn't wholly independent. "}, "run_times": ["melt and quench of 2 cells with the learned potential PET-MAD, 64 runs (164 atoms): 2,119 to 5,181 s each on 4 vCPUs (AMD EPYC, Intel Xeon).", "r²SCAN relaxation in our DFT code, 128 runs (164 atoms): 123 to 855 s each on 16 vCPUs (AMD EPYC, Intel Xeon).", "HSE06 single point in our DFT code, 4 runs (164 atoms): 440 to 937 s each on 16 vCPUs (AMD EPYC, Intel Xeon)."]}